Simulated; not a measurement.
{"formula": "TiOCl", "space_group": "Pmmn", "property": "the elastic constants, and the bulk, shear and Young's moduli, in HSE06+D3", "method": {"name": "small strains in HSE06, starting from the crystal as relaxed in HSE06+D3", "program": "dft", "run_in": "HSE06+D3", "as_run": ["The DFT code strained the relaxed crystal in HSE06+D3. Its stresses aren't corrected for its coarse k-mesh, since we make no such correction for a magnetic insulator."], "by_quantity": ["bulk modulus: HSE06+D3, Hill's mean"], "in_general": "The crystal is relaxed in HSE06, with D3 dispersion if its ground state is in HSE06+D3 or has layers, chains or molecules, and strained slightly along each independent direction, in its magnetic order. Each cell's atoms are relaxed on a coarse k-mesh, and r²SCAN's change of stress on a fine one corrects for that, except in magnetic, correlated or nearly gapless insulators. The moduli are Hill's means at 0 K. The DFT code relaxes the crystal and each strained cell's atoms, and gives the stresses. Our own scripts combine them and fit the constants."}, "notes": ["The DFT code strained the relaxed crystal in HSE06+D3. Its stresses aren't corrected for its coarse k-mesh, since we make no such correction for a magnetic insulator."], "caution": "Some of these results are doubtful; see the notes after them.", "values": {"bulk_modulus_in_HSE06+D3_in_GPa": 47, "shear_modulus_in_HSE06+D3_in_GPa": 32, "Young's_modulus_in_HSE06+D3_in_GPa": 78}, "structure": {"origin_choice": 2, "cell": {"a": 3.361, "b": 3.749, "c": 7.845}, "sites": [["Ti", "2a", 0.25, 0.25, 0.1214], ["O", "2b", 0.25, 0.75, 0.0561], ["Cl", "2b", 0.25, 0.75, 0.6619]], "relaxed_in": "HSE06+D3", "starting_structure": "a measured one from the Crystallography Open Database"}, "notes_on_the_results": {"notes": ["Elastic constants in GPa (atoms relaxed under strains of about 1%, x along a and y in the plane of a and b, averaged over magnetic domains): C₁₁ = 108, C₁₂ = 37.0, C₁₃ = 22.0, C₂₂ = 236, C₂₃ = 20.3, C₃₃ = 37.9, C₄₄ = 16.0, C₅₅ = 20.3, C₆₆ = 55.9.", "A polycrystal, by Hill's mean: bulk modulus 47.4 GPa, shear modulus 31.6 GPa, Young's modulus 77.6 GPa, Poisson's ratio 0.23. The crystal is so anisotropic that the mean is only a rough guide, since Reuss's and Voigt's bounds put the bulk modulus between 34.7 and 60.0 GPa and the shear modulus between 24.7 and 38.6 GPa."]}, "run_times": {"this_calculation": ["HSE06+D3 relaxation in a fixed cell for the elastic constants, 9 runs (12 atoms, 48 k-points, spin-polarised): from 26 s (4 steps) to 1.7 min (5 steps) on 16 vCPUs, summing to 7.5 min."]}}